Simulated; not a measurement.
{"formula": "Fr4KBr5", "space_group": "I4/m", "property": "spin–orbit splittings at the band edges", "method": {"name": "r²SCAN with spin–orbit coupling", "program": "dft", "known_error": "In our tests on 11 semiconductors with no atom heavier than tellurium, r²SCAN's split-off energies were typically 5% under the measured ones (in Carrier and Wei, arXiv:cond-mat/0403409), while its gaps are usually too narrow, and its spin splittings have had only one test against measurement (Sakano et al., arXiv:1205.3005)."}, "notes": ["The bands, and so the gap, were made self-consistent with spin–orbit coupling, with no atom moved.", "The crystal has an inversion, which with time reversal keeps every level twofold, so no band's spins are split.", "Coordinates of k are in the reciprocal axes of the conventional cell.", "The remaining notes are on the crystal's structure and ground state.", "Nearly all the compounds of Fr from which the hull is built are copies of like elements' compounds, so a missing competing phase is likelier than usual.", "The gap of a halide in r²SCAN+rVV10 is typically 25 to 35% too narrow, by our tests.", "With spin–orbit coupling a gap in r²SCAN+rVV10 is usually too narrow, so it needn't be nearer the real one than the gap without."], "values": {"r²SCAN_gap_without_the_coupling_eV": 4.48, "r²SCAN_gap_with_the_coupling_eV": 4.27, "valence_top_at": "zone-boundary point k = (0.5, 0.5, 0)", "conduction_bottom_at": "Γ", "valence_spin_splitting_meV": 0, "valence_spin_splitting_coefficient_α_eV_Å": 0, "conduction_spin_splitting_meV": 0, "conduction_spin_splitting_coefficient_α_eV_Å": 0}, "structure": {"cell": {"a": 11.37, "c": 7.247}, "sites": [["Fr", "8h", 0.1976, 0.4088, 0], ["K", "2a", 0, 0, 0], ["Br", "2b", 0, 0, 0.5], ["Br", "8h", 0.0961, 0.7237, 0]], "relaxed_in": "r²SCAN+rVV10", "starting_structure": "a guess, made by putting other elements into another crystal's structure, with its cell estimated from like compounds, by learned potentials and a fit to DFT's volumes"}, "ground_state": {"method": "r²SCAN+rVV10", "program": "dft", "energy_above_hull_meV_per_atom": 59, "magnetic_order": "none"}, "notes_on_the_results": {"notes": ["Without the coupling, neither edge is a threefold level that lies clear of the other bands, so no split-off energy is given."]}, "run_times": {"this_property": ["r²SCAN single point, 2 runs (10 atoms): 7 s (24 k-points) and 11 s (96 k-points) on 4 vCPUs (AMD EPYC).", "r²SCAN single point with band energies, 2 runs (10 atoms, 24 k-points): 19 s (bands at 6 k-points) and 37 s (bands at 36 k-points) on 4 vCPUs (Intel Xeon).", "r²SCAN+SOC single point with band energies (10 atoms, 24 k-points, with a search for the band edges over many further k-points): 3.3 min on 16 vCPUs (AMD EPYC).", "Together these used 58 vCPU-minutes."]}}